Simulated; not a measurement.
{"fragment": "CH3", "formula": "CH3", "covered_by": "(EtCp)*, 4 in the cell, or 2.5 a nm²", "abbreviations": {"EtCp": "ethylcyclopentadienyl, C7H9"}, "face": "RuAl(100)", "about": "Part of a network of reactions for the thermal atomic layer deposition of RuAl on itself. The slab was cut from the crystal at rev-vdW-DF2's lattice (a = 2.993 Å), and is 8.8 Å thick, with its lowest 57% of atoms held and Al outermost. In rev-vdW-DF2 it had the lowest surface energy of 8 endings of 5 low-index faces that aren't polar, each in its smallest cell, at chemical potentials midway between those of the film's equilibria with its two neighbouring solids. In rev-vdW-DF2's tests of this slab with Cl, CO and an adatom, a finer k-mesh than the energies' moved an energy of adsorption by up to 0.02 eV (0.9%), a wider cell (where the site was the same) by 0.02 eV (0.9%), and more held layers by 0.02 eV (1.2%), where the percentages are of those energies' mean size.", "method": "Plane-wave PAW DFT in our DFT code. rev-vdW-DF2 made the structures and vibrations, from starts that learned potentials proposed, and r²SCAN+rVV10, optB88-vdW and RPBE are single points on those structures. optB88-vdW is close kin to rev-vdW-DF2, so their agreement shows little. RPBE has no dispersion, so it binds large fragments too weakly, to the slab and to each other. A star marks what is adsorbed. Energies are electronic, with no zero-point energy unless they say so. PET-MAD ran with D3 dispersion. The slab is Al72Ru54, with its lowest 72 atoms held, in a cell of 1.61 nm² by 27.5 Å, with a dipole correction. Its k-mesh is 2×2 shifted for structures and 3×3 for energies, which are extrapolated from a Gaussian smearing of 0.2 eV. Each energy had a search for lower electronic states. rev-vdW-DF2's also tested for a magnet, and the other methods have spin only where it found one. In a bond or a structure the slab's atoms are marked (s) and the layer's (l), and z is from the slab's highest atom under the layer alone. Atoms count as bonded within 1.22 times the sum of their covalent radii plus 0.1 Å, and hollows of different stacking aren't told apart. Wavenumbers are with the slab held still, so by the reduced mass the stretch of a bond to one of its atoms is too low, by up to about half where that atom is much the lighter. The layer is held still too, so the stretch of a heavy atom's bond to one of its light atoms can be several times too low. The layer's copies are spectators, and whatever the equation names is added to them. Every structure has that same count, which stay whole on the slab but are arranged anew, and its energy is taken against the layer alone, as its own search arranged it, which needn't be the lowest way. What is added can squeeze the spectators into the rest of a small cell, which can cost more than on a wide face at this coverage. Only a metal atom that is added, bare or in a complex, may bond to spectators, and not if one of its ligands is their like. Any other bond to one counts as another species, and so as another step. Whether such a layer would form, or last at a process's temperature, isn't tested here.", "the_layer_alone_in_rev-vdW-DF2": {"copies_by_their_bonds": {"C to 1 Al": 4}}, "known_errors": ["Against 9 binding energies of H, O and small molecules on Ru, Rh and Ir, derived from measurements, the mean absolute error was 0.33 eV (29% of the mean size) in rev-vdW-DF2, 0.49 (43%) in r²SCAN+rVV10, 0.33 (29%) in optB88-vdW and 0.29 (25%) in RPBE. In rev-vdW-DF2, all of them were too strong. RPBE's error is mostly that of NH₃ and two alkanes, which it binds too weakly or not at all. In rev-vdW-DF2, 7 differences between them of over 0.2 eV (0.61 on average) were 25% off, and 100% had the right sign. So rev-vdW-DF2 missed our pass mark (0.2 eV and 25%, with differences under 50% off and 85% right in sign). Trends between faces are barely tested. No measured case had a halogen, a precursor or a large ligand, or was on Mo or a compound.", "That check is of clean faces. Among spectators only two values were checked, water's binding among O on Ru and CO's barrier to burning among O on Rh (with 0.44 of a layer, against the measured 0.5), and the mean absolute error was 0.18 eV (20% of the mean size) in rev-vdW-DF2, 0.33 (37%) in r²SCAN+rVV10, 0.18 (21%) in optB88-vdW and 0.27 (30%) in RPBE. These are too few for a pass.", "A lower arrangement may exist. A fragment that is no step's reactant has seldom had such a start.", "Of 161 random states and tops on covered faces, a search twice as long from another seed found one lower by over 0.1 eV for 29 (18%), by 1.12 eV at most, and only a higher one for 25. It found one for 1 of the 2 that had none.", "In 14 random cases with no spin in the narrower cells, VASP's r²SCAN+rVV10 gave the saddles' heights over their two ends within 0.008 eV of this program's on average (1.0% of their mean size), and 0.04 eV at worst."], "search": "The learned potential PET-MAD relaxed 68 starts, and then 32 changes to the lowest. Some were set aside, as a spectator broke up (17 starts); two spectators came within bonding distance (1 start); it bonded to a spectator (1 start). Another learned potential relaxed the lowest again. DFT relaxed 4 of the proposed structures.", "reaction": "CH3(g) → CH3*", "its_energy_eV": {"covered": {"rev-vdW-DF2": -2.03, "r²SCAN+rVV10": -1.7, "optB88-vdW": -2.07, "RPBE": -1.0, "range": "1.07 eV, 63% of their mean size (0.37 eV without RPBE)", "signs": "agree"}, "clean": {"rev-vdW-DF2": -2.35, "r²SCAN+rVV10": -2.12, "optB88-vdW": -2.38, "RPBE": -2.03}}, "rise_from_the_clean_face_eV": {"rev-vdW-DF2": 0.33, "r²SCAN+rVV10": 0.43, "optB88-vdW": 0.31, "RPBE": 1.03, "range": "0.72 eV, 137% of their mean size (0.12 eV without RPBE)", "signs": "agree"}, "in_rev-vdW-DF2": {"bonded": "C to 1 Al", "bonded_on_the_clean_face": "C to 1 Al", "bonds_to_the_slab_Å": {"C1–Al(s)": [2.02]}, "own_bonds_Å": {"C1–H2": 1.1, "C1–H3": 1.1, "C1–H4": 1.1}, "bader_charge_e": -0.78, "bader_charges_e": {"C1": -0.67, "H2": -0.03, "H3": -0.04, "H4": -0.04}, "work_function_eV": {"the_layer_alone": 3.54, "with_it": 3.69}, "to_the_nearest_spectators_Å": ["H2–H(l) 2.17", "H3–H(l) 2.18", "H2–H(l) 2.19"], "structure_Å": "C1 0.00 0.00 2.16; H2 -0.97 0.15 2.66; H3 0.68 0.77 2.57; H4 0.38 -0.98 2.49; Al(s) -0.10 0.07 0.14; H(l) -3.06 0.57 2.26; H(l) 1.38 2.78 3.02; H(l) -1.56 2.25 2.56"}, "notes": ["Some of the clean face's values are from a cell of another width."], "run_times": ["a search for a fragment's layers with the learned potential PET-MAD (302 atoms): 15,722 s on 16 vCPUs (Intel Xeon).", "anneals by molecular dynamics, and relaxations with a learned potential, and not DFT (190 atoms): 72 s on one shared H100.", "relaxations with a learned potential, and not DFT, 2 runs (190 to 194 atoms): 4 s each on one shared H100.", "rev-vdW-DF2 relaxation of a slab in our DFT code, 9 runs (190 to 194 atoms): 545 to 1,588 s each on 16 vCPUs (AMD EPYC, Intel Xeon).", "rev-vdW-DF2 single point on a slab in our DFT code, with a search for lower electronic states, 4 runs (190 to 194 atoms): 68 to 1,295 s each on 16 vCPUs (AMD EPYC, Intel Xeon).", "a search for a fragment's poses with the learned potential PET-MAD (130 atoms): 152 s on 16 vCPUs (AMD EPYC).", "a search for a fragment's poses among spectators with the learned potential PET-MAD (194 atoms): 1,649 s on 16 vCPUs (AMD EPYC).", "r²SCAN+rVV10 single point on a slab in our DFT code, with a search for lower electronic states, 2 runs (190 to 194 atoms): 316 to 511 s each on 16 vCPUs (AMD EPYC, Intel Xeon).", "optB88-vdW single point on a slab in our DFT code, with a search for lower electronic states, 2 runs (190 to 194 atoms): 79 to 230 s each on 16 vCPUs (AMD EPYC, Intel Xeon).", "RPBE single point on a slab in our DFT code, with a search for lower electronic states, 2 runs (190 to 194 atoms): 75 to 110 s each on 16 vCPUs (AMD EPYC, Intel Xeon).", "rev-vdW-DF2 force constants of an adsorbate by finite differences in our DFT code (194 atoms): 1,817 s on 16 vCPUs (Intel Xeon)."]}